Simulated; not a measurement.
{"formula": "Lu2TiO5", "space_group": "Pnma", "property": "band gap", "method": {"name": "HSE06, without phonons or spin–orbit coupling, but for the values that name the coupling", "program": "dft"}, "notes": ["HSE06's band edges were sought on its k-mesh, at points where the ground state's bands lie at or near their edges, and where its own levels pointed to a narrower gap. So a place that symmetry doesn't fix is usually taken from those bands, and is only rough.", "Coordinates of k are in the reciprocal axes of the conventional cell."], "caution": "The crystal's structure or ground state is in some doubt; see the notes after the results.", "values": {"band_gap_eV": 5.1, "gap_type": "indirect", "valence_top_at": "near k = (0, 0.38, 0)", "conduction_bottom_at": "Γ", "least_direct_gap_eV": 5.25, "least_direct_gap_at": "Γ", "band_gap_with_spin_orbit_eV": 5.02}, "structure": {"cell": {"a": 10.167, "b": 3.612, "c": 11.136}, "sites": [["Lu", "4c", 0.1203, 0.25, 0.2249], ["Lu", "4c", 0.1354, 0.25, 0.556], ["Ti", "4c", 0.1692, 0.25, 0.883], ["O", "4c", 0.2246, 0.25, 0.0458], ["O", "4c", 0.2504, 0.25, 0.7295], ["O", "4c", 0.2635, 0.25, 0.3856], ["O", "4c", 0.4947, 0.25, 0.106], ["O", "4c", 0.4991, 0.25, 0.6523]], "relaxed_in": "r²SCAN", "starting_structure": "a calculated one from the Materials Project"}, "ground_state": {"method": "r²SCAN", "program": "dft", "energy_above_hull_meV_per_atom": 0, "band_gap_eV": 3.66, "magnetic_order": "none"}, "notes_on_the_results": {"notes": ["The gap with spin–orbit coupling is HSE06's, less the 0.08 eV that the coupling takes from the gap in r²SCAN on this structure.", "The remaining notes are on the crystal's structure and ground state.", "Learned potentials relaxed some other structures of this formula and put them higher, and DFT didn't calculate them, so one may still be lower."], "on_the_method": {"known_error": "In our tests on 35 oxides of early transition metals to which it gave over 4 eV, HSE06's gap was always wider than the measured one, mostly an edge of absorption, by 1.0 eV on average."}}, "run_times": {"this_property": ["HSE06 single point with band energies (32 atoms, 12 k-points, bands at 7 k-points): 58 s on 16 vCPUs (AMD EPYC).", "r²SCAN+SOC single point with band energies (32 atoms, 24 k-points, with a search for the band edges over many further k-points): 72 s on 16 vCPUs (AMD EPYC).", "Together these used 35 vCPU-minutes.", "Of these, the runs added for a study of the band edges with spin–orbit coupling (methods run: r²SCAN+SOC) used 19 vCPU-minutes.", "A calculation may also rest on runs that weren't added for it."]}}